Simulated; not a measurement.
{"material": "rutile TiO₂ with 2 Al for Ti and 1 O vacancy in 16 formula units, in the lowest arrangement found, as a (001) film at 0% biaxial strain", "wanted": "its permittivity, soft modes and gap, as a capacitor's dielectric", "series": ["rutile TiO₂ with 2 Al for Ti and 1 O vacancy in 16 formula units, in the lowest arrangement found, as a (hkl) film at 0% biaxial strain: the film's plane changes", "rutile TiO₂ with 2 Al for Ti and 1 O vacancy in 16 formula units, in the lowest arrangement found, as a (001) film under biaxial strain: the strain changes", "rutile TiO₂ with n times 2 Al for Ti and 1 O vacancy, in the lowest arrangement found, as a (001) film at 0% biaxial strain: the share changes"], "method": "Plane-wave PAW DFT in VASP 6.6.1 (a patched build, r10), at 0 K and without spin, in a neutral periodic cell, Ti₁₄Al₂O₃₁. It has a cutoff of 600 eV, mostly the GW potentials, a correction for Pulay stress, and 8 k-points, moved a quarter of a step off Γ. The learned potential PET-MAD relaxed all 44 distinct arrangements of the added and missing atoms, and the film keeps the stress-free cell's. It then searched for distortions from 33 shaken starts, and PBEsol relaxed its lowest minimum. The arrangements had two searches, of which the second and longer favoured symmetric ones, and replaced the first only if PBEsol put it 3 meV per formula unit lower. Each functional relaxed the atoms and the lattice itself, and went on downhill wherever a vibration at Γ was unstable, alone or with a strain, whose stiffness was taken from the learned potential. So only distortions with this cell's period were tried. The film is a bulk cell with no surfaces, which can stretch and shear out of its plane. Its strain is counted from the stress-free cell's lattice in the same functional, with the shear that its dopants' order gives it, and is positive in tension. Force constants are by central differences: along all 138 directions in PBEsol, and along the soft and polar ones (14 in r²SCAN+rVV10 and 14 in the LDA) in the others, with PBEsol's between the rest. Optical permittivities and Born charges are by perturbation theory, which VASP doesn't have for meta-GGAs. So each permittivity that is labelled r²SCAN+rVV10 has that functional's structure and forces, but PBEsol's optical part and Born charges on that structure. For fields of 1 MV/cm, the atoms are relaxed at fixed strain under the field's forces on their zero-field Born charges, with the symmetry that the field leaves. Gaps are on a finer mesh through Γ. A hybrid's is for the r²SCAN+rVV10 structure, as PBEsol's gap there plus the hybrid's change from it on a coarse mesh. The dielectric-dependent hybrid is PBE0 with its share of exact exchange set to 1 over PBEsol's mean optical permittivity there.", "definitions": "Permittivities are relative and at fixed strain, for one domain with classical ions at 0 K, and have no part from moving walls, hopping defects or carriers. a, b and c are the conventional axes of the ideal rutile structure, as this cell deforms them. Where it shears them, values along a, b and c are along the three perpendicular directions that lie nearest to them. A mean is a third of the trace. A numerical range is for every force constant being 0.1 eV/Å² stiffer or softer, and a permittivity is given as over a value where a direction that carries a dipole is too flat to resolve. The permittivity between two fields is the change in electric displacement over the change in field, each applied to the relaxed cell. An axis's soft mode is the lowest transverse vibration that gives at least a tenth of the ions' permittivity along it, or else the one that gives most. Where several give about a tenth, a slight change in the forces can change which that is. Even with no strain, a film's plane can split equal vibrations, and so their share. A negative frequency is an imaginary one. A polar distortion is one that allows a polarisation which the ions on their ideal sites wouldn't, and may be only a dopant's off-centring. Shifts are from the nearest ideal sites, less the anions' mean shift. Their polarisation has no part from the electrons, and includes that of the atoms that move around a dopant or vacancy, which isn't ferroelectricity. Space groups hold within 0.012 Å, and coordinations are Hoppe's effective ones. A cell's framework is the bonds of the cations on Ti's sites, up to 1.3 times each one's mean length. The cell counts as its phase while it keeps most of the ideal framework's bonds, gains few others, and keeps roughly its shape, so it may be tilted, distorted, or rebuilt around a dopant.", "known_errors": ["Against measurements, where the first method is judged by marks that were set beforehand. In these checks alone, a cell with any polar distortion counts as having a 1/ε of 0, since none of the measured crystals is ferroelectric.", "1/ε of rutile, anatase, SnO₂ and GeO₂ at room temperature, in r²SCAN+rVV10, PBEsol and the LDA: 7 values are off by a mean 27%, 31% and 21%, or with signs −23%, −31% and −19% (mark 20%). That misses.", "1/ε of rutile, titanates and BaZrO₃ under 50 K, in r²SCAN+rVV10, PBEsol and the LDA: 6 values are off by a mean 32%, 49% and 31%, or with signs −27%, −49% and −2.7% (mark 20%). That misses.", "1/ε between undoped oxides or their axes, in r²SCAN+rVV10, PBEsol and the LDA: 20 changes are off by 23%, 24% and 26% of their mean size (mark 50%); the sign is right in 20, 20 and 20 of 20 (mark 80%). That passes. Scored again afterwards, with each polar cell's own permittivity: 20 changes are off by 24%, 26% and 26% of their mean size; the sign is right in 20, 19 and 20 of 20.", "1/ε with doping or alloying, in rutile, perovskites and MgO, where Al in rutile has only a sign, in r²SCAN+rVV10, PBEsol and the LDA: 7 changes are off by 132%, 122% and 136% of their mean size (mark 50%); the sign is right in 8, 5 and 7 of 10 (mark 80%). That misses. Scored again afterwards, with each polar cell's own permittivity: 7 changes are off by 62%, 72% and 63% of their mean size; the sign is right in 8, 6 and 7 of 10.", "Anatase's soft mode under strain, with no measurement on strained rutile, in r²SCAN+rVV10, PBEsol and the LDA: 3 changes are off by 113%, 121% and 62% of their mean size (mark 50%); the sign is right in 3, 3 and 3 of 3 (mark 100%). That misses.", "SrTiO₃'s permittivity between ±1 MV/cm at room temperature, from a fit that is probably extrapolated, and which of two directions in rutile a field lowers more, in r²SCAN+rVV10, PBEsol and the LDA: 1 value is off by 39%, 54% and 17%, or with signs 39%, 54% and 17% (mark 30%); the sign is right in 1, 1 and 1 of 1 (mark 100%). That misses.", "Undoped oxides' soft modes at room temperature, in r²SCAN+rVV10, PBEsol and the LDA: 11 values are off by a mean 17%, 27% and 15%, or with signs −14%, −27% and −9% (mark 15%). That misses.", "Lattice constants from rutile to RuO₂, IrO₂ and SnO₂, in r²SCAN+rVV10, PBEsol and the LDA: 6 changes are off by 10%, 17% and 16% of their mean size (mark 20%); the sign is right in 6, 6 and 6 of 6 (mark 100%). That passes.", "Undoped oxides' lattice constants at room temperature, in r²SCAN+rVV10, PBEsol and the LDA: 12 values are off by a mean 0.2%, 0.3% and 1.2%, or with signs −0.2%, −0.3% and −1.2% (mark 0.5%). That passes.", "Undoped oxides' optical permittivity, which for the first method is PBEsol's on its structure, in r²SCAN+rVV10, PBEsol and the LDA: 7 values are off by a mean 15%, 16% and 15%, or with signs 15%, 16% and 15% (mark 10%). That misses.", "Undoped oxides' gaps, mostly optical ones, in HSE06, the dielectric-dependent hybrid, r²SCAN+rVV10, PBEsol and the LDA: 18 values are off by a mean 8%, 6%, 29%, 42% and 40%, or with signs −2.6%, 3.0%, −29%, −42% and −40% (mark 10%); 11 changes are off by 38%, 20%, 38%, 48% and 43% of their mean size (mark 50%); the sign is right in 10, 11, 10, 9 and 10 of 11 (mark 80%). That passes.", "Undoped rutile TiO₂ is much too soft here. Its permittivity in r²SCAN+rVV10 is about 270 along a and 440 along c, against a measured 90 and 167 at room temperature, and 115 and 251 at 4 K (Samara and Peercy). So it probably turns polar too readily with strain or dopants. In PBEsol even the stress-free crystal distorts, by its vibration at (½, ½, ¼), which the real one doesn't.", "A ferroelectric cell's permittivity is that of one frozen domain. So a dopant or strain that makes it more polar can lower it here, and yet raise it at room temperature, by bringing the Curie point nearer. No such permittivity has a check against measurements.", "A finer k-mesh moved a soft mode's force constant by up to 0.1 eV/Å² in rutile, anatase and SrTiO₃, which is about 3% of a permittivity of 100, and 30% of one of 1,000. Equivalent axes can differ by as much. Four cases were repeated whole on finer meshes, which moved their gaps by under 1%.", "In the first 63 repeats in Quantum ESPRESSO, with other potentials, PBEsol's 1/ε differed by a median 3%. Soft crystals differed more: KTaO₃'s permittivity was about 330 here and 2,500 there, and BaO's 109 and 75.", "A doped cell is one arrangement, and not an average over them. So the arrangement, and the cell's shape, can decide the sign of a change, and of a trend with the share.", "The learned potential slightly favours polar forms. Of the first 135 cells that were searched again from another seed, two ended lower, by 1 and 4 meV per formula unit. "], "doubts": ["Some of these results are doubtful; see the notes after them."], "mean_static_permittivity": {"PBEsol": 169, "LDA": 199}, "principal_static_permittivities": {"PBEsol": [71.2, 152, 284], "LDA": [60.1, 103, 435]}, "optical_permittivity_along_a_b_c": {"PBEsol": [6.16, 6.16, 7.55], "LDA": [6.27, 6.27, 7.71]}, "soft_mode_along_a_b_c_per_cm": {"PBEsol": [66, 66, 66], "LDA": [84, 84, 56]}, "its_share_of_the_ions'_permittivity": {"PBEsol": [0.26, 0.26, 0.41], "LDA": [0.38, 0.38, 0.72]}, "the_cell's_lowest_and_highest_optical_vibration_per_cm": {"PBEsol": [66, 883]}, "gap_eV": {"PBEsol": 2.01, "LDA": 1.93, "HSE06": 3.51, "dielectric-dependent hybrid": 3.3}, "dielectric-dependent_hybrid's_share_of_exact_exchange": 0.149, "space_group": {"r²SCAN+rVV10": "Fmm2, whose arrangement is itself polar", "PBEsol": "Cm, with a polar distortion", "LDA": "Fmm2, whose arrangement is itself polar"}, "a_b_c_A": {"PBEsol": [4.58, 4.58, 2.933], "LDA": [4.536, 4.536, 2.912]}, "angles_deg": {"PBEsol": [90.0, 90.0, 88.9], "LDA": [90.0, 90.0, 88.9]}, "volume_per_formula_unit_A3": {"PBEsol": 30.76, "LDA": 29.96}, "mean_polar_shift_of_Ti_along_a_b_c_A": {"PBEsol": [0.036, 0.036, 0.035], "LDA": [0.034, 0.034, 0.0]}, "polarisation_of_the_ions'_shifts_by_formal_charges_uC_per_cm2": {"PBEsol": 10.4, "LDA": 7.9}, "as_a_film": {"normal_along_a_b_c": [0.0, 0.0, 1.0], "mean_stress_in_the_plane_GPa": {"PBEsol": 0.0, "LDA": 0.0}, "energy_over_the_stress-free_cell_meV_per_formula_unit": {"PBEsol": 0.0, "LDA": 0.0}}, "changes": {"from": "rutile TiO₂ with 2 Al for Ti and 1 O vacancy in 16 formula units, in the lowest arrangement found, stress-free", "1000 over the mean static permittivity": {"PBEsol": 0.1, "LDA": 0.0, "methods_agree_on_the_sign": "too close to tell"}, "the gap, in eV": {"PBEsol": 0.0, "LDA": 0.0, "HSE06": 0.0, "dielectric-dependent hybrid": 0.0, "methods_agree_on_the_sign": "too close to tell"}}, "notes_on_the_results": {"doubts": ["In r²SCAN+rVV10 a vibration that carries a dipole is so soft that the static permittivity normal to the film is uncertain by more than 20%.", "The functionals differ more than twofold on the static permittivity normal to the film.", "The cell has a polar distortion in PBEsol but not in r²SCAN+rVV10 and the LDA, so their static permittivities may lie on opposite sides of a polar instability.", "In PBEsol a field of 1 MV/cm seems to switch the cell to another polarisation or form, which may even lie slightly lower, so the permittivity between the fields includes that jump, and may not be reversible.", "In r²SCAN+rVV10, PBEsol and the LDA the cell is polar, so its permittivity may be a frozen ferroelectric's, and far from that at room temperature."]}, "run_times": ["a search with the learned potential PET-MAD, 2 runs (47 atoms): 102 to 302 s each on 16 vCPUs (AMD EPYC, Intel Xeon).", "a search with the learned potential PET-MAD (47 atoms): 489 s on 32 vCPUs (AMD EPYC).", "PBEsol relaxation in VASP, 7 runs (47 atoms): 439 to 1,021 s each on 32 vCPUs (AMD EPYC, Intel Xeon).", "PBEsol forces on displaced atoms in VASP, 26 runs (47 atoms): 895 to 2,629 s each on 32 vCPUs (AMD EPYC, Intel Xeon).", "r²SCAN+rVV10 relaxation in VASP, 4 runs (47 atoms): 1,325 to 1,825 s each on 32 vCPUs (AMD EPYC, Intel Xeon).", "PBEsol permittivity and Born charges by perturbation theory in VASP, 3 runs (47 atoms): 1,621 to 4,740 s each on 32 vCPUs (AMD EPYC).", "r²SCAN+rVV10 forces on displaced atoms in VASP, 12 runs (47 atoms): 873 to 1,734 s each on 32 vCPUs (AMD EPYC, Intel Xeon).", "r²SCAN+rVV10 relaxation under constant forces in VASP, 3 runs (47 atoms): 1,034 to 2,672 s each on 32 vCPUs (AMD EPYC, Intel Xeon).", "r²SCAN+rVV10 levels on a fine mesh in VASP (47 atoms): 2,083 s on 32 vCPUs (AMD EPYC).", "PBEsol relaxation under constant forces in VASP, 3 runs (47 atoms): 936 to 1,214 s each on 32 vCPUs (AMD EPYC).", "PBEsol levels on a fine mesh in VASP, 3 runs (47 atoms): 510 to 870 s each on 32 vCPUs (AMD EPYC).", "LDA relaxation in VASP, 2 runs (47 atoms): 909 to 993 s each on 32 vCPUs (AMD EPYC).", "LDA forces on displaced atoms in VASP, 6 runs (47 atoms): 349 to 1,333 s each on 32 vCPUs (AMD EPYC, Intel Xeon).", "LDA permittivity and Born charges by perturbation theory in VASP (47 atoms): 1,682 s on 32 vCPUs (AMD EPYC).", "LDA relaxation under constant forces in VASP (47 atoms): 802 s on 32 vCPUs (AMD EPYC).", "LDA levels on a fine mesh in VASP (47 atoms): 678 s on 32 vCPUs (AMD EPYC).", "HSE06 single point in VASP, 2 runs (47 atoms): 1,633 to 1,716 s each on 32 vCPUs (AMD EPYC).", "dielectric-dependent hybrid single point in VASP (47 atoms): 1,887 s on 32 vCPUs (AMD EPYC)."]}